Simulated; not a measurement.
{"formula": "Zr6N5", "space_group": "C2/m", "property": "orbital make-up of the electronic states", "method": {"name": "r²SCAN, with Löwdin's projections of the states", "program": "our DFT code", "known_error": "In our tests on 61 crystals, our DFT code and VASP agreed within 0.05 eV on a centre and 1 point on a share nine times in ten, but another choice of orbitals often changes a share by 10 to 60% of itself, and typically moves a centre by 0.1 eV, or by 0.3 for an early metal's d and 0.7 for a metal's p."}, "notes": ["Our DFT code projects the states on free atoms' orbitals, made orthogonal by Löwdin's method, and our own script averages over energy, so counts and shares are approximate.", "A shell's centre is the mean energy of the middle 80% of its filled states, over all its element's atoms, and its marks are the means around their 10% and 90% points. Its count includes its share of the bonds, so a formally empty shell has one too.", "What a shell has below the lowest energy that is counted, as in the 2s bands of N, O and F, is left out, so its count can be short.", "Energies are from the Fermi level, and states are counted down to −12 eV. A shell may have gaps between its marks, so its centre is a mean and needn't be a level. Weight in a distant band can pull a mark far out, and the centre too.", "Densities of states are of both spins, and are converged to about 5%, except beside narrow peaks and in dips. Those at the Fermi level are averaged over about 0.1 eV, so beside a steep edge they take in its tail.", "The rest of the states lies in shells that aren't named, such as most elements' outer s, or in no orbital, as between the atoms. Most metals' empty p shells aren't projected on, so their neighbours' counts and shares take in part of that weight."], "structure": {"cell": {"a": 5.633, "b": 9.739, "c": 5.622, "beta": 109.63}, "sites": [["Zr", "4i", 0.2413, 0, 0.7581], ["Zr", "8j", 0.2449, 0.1727, 0.2466], ["N", "2a", 0, 0, 0], ["N", "4g", 0, 0.334, 0], ["N", "4h", 0, 0.1644, 0.5]], "relaxed_in": "r²SCAN", "starting_structure": "a calculated one, made by putting other elements into a structure from the Materials Project or the Crystallography Open Database and relaxing it with the learned potential PET-OMat"}, "values": {"filled_shells": {"Zr 4d": {"electrons_per_atom": 2.6, "centre_eV": -3.62, "lower_mark_eV": -6.4, "upper_mark_eV": -0.6}, "N 2p": {"electrons_per_atom": 4.1, "centre_eV": -5.35, "lower_mark_eV": -6.7, "upper_mark_eV": -4.0}}, "states_at_the_fermi_level_per_eV_per_atom": 0.38, "mean_states_per_eV_per_atom_in_ranges_from_the_fermi_level": {"−1.5 to 0 eV": 0.29, "−0.3 to 0 eV": 0.32, "0 to 0.3 eV": 0.43, "0 to 1.5 eV": 0.44}, "shares_at_the_fermi_level_percent": {"Zr 4d": 82, "N 2p": 13, "the rest": 5}, "states_at_the_fermi_level_per_eV_per_atom_of_its_element": {"Zr 4d": 0.57, "N 2p": 0.11}}, "ground_state": {"method": "r²SCAN", "program": "our DFT code", "energy_above_hull_meV_per_atom": 0, "magnetic_order": "none"}, "notes_on_the_results": {"notes": ["Within 1.5 eV of the Fermi level the density of states, per eV and atom and averaged over about 0.1 eV, is highest (0.56) at +1.45 eV. Within 1.5 eV of the Fermi level it is lowest (0.23) at −0.45 eV."]}, "run_times": {"this_property": ["Our DFT code, r²SCAN single point with density of states (11 atoms, 448 k-points, 2,548-point k-mesh for the density of states): 33 s on 16 vCPUs (AMD EPYC)."]}}